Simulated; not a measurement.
{"series": "Responses to fields and strains: Ga0.75Sc0.25N with n In on cation sites, in a cell of 48 formula units, stress-free", "what_changes": "the number n", "about": "These values are gathered from the members' own records, and the series may have further members that aren't given here. A pair of members is compared in the methods that have both. The methods disagree on it if two put it in opposite orders, each by more than any stated margin, and it's otherwise too close to tell if one is within that margin. Signs are counted likewise. A percentage is null where the mean size is within the margin. Agreement between methods doesn't show that they're right.", "quantities": [{"quantity": "the wurtzite phase's static permittivity along c", "methods_and_checks": ["DFT, for one domain at 0 K, from structures that the learned potential PET-MAD proposed. Each functional has its own relaxations. Against measurements, the static permittivity of stress-free cells in r²SCAN+rVV10 had errors of +0 to +1% (2 values) in GaN."], "members": [{"member": "n = 0 (Ga36Sc12N48)", "r²SCAN+rVV10": 12.5, "r²SCAN": 12.57, "PBEsol": 13.21, "LDA": 12.82, "HSE06": 12.13}, {"member": "n = 1 (Ga35Sc12InN48)", "r²SCAN+rVV10": 12.54, "r²SCAN": 12.6, "PBEsol": 13.25, "LDA": 12.86, "HSE06": 12.15}, {"member": "n = 2 (Ga34Sc12In2N48)", "r²SCAN+rVV10": 12.59, "r²SCAN": 12.66, "PBEsol": 13.31, "LDA": 12.91, "HSE06": 12.19}, {"member": "n = 4 (Ga32Sc12In4N48)", "r²SCAN+rVV10": 12.71, "r²SCAN": 12.78, "PBEsol": 13.44, "LDA": 13.03, "HSE06": 12.29}, {"member": "n = 6 (Ga30Sc12In6N48)", "r²SCAN+rVV10": 12.8, "r²SCAN": 12.87, "PBEsol": 13.53, "LDA": 13.11, "HSE06": 12.36}, {"member": "n = 8 (Ga28Sc12In8N48)", "r²SCAN+rVV10": 12.78, "r²SCAN": 12.85, "PBEsol": 13.53, "LDA": 13.09, "HSE06": 12.32}], "agreement": {"margin": 0.05, "all methods": {"on_each_member's_sign": {"agree": 6, "disagree": 0}, "on_each_pair's_order": {"agree": 11, "disagree": 0, "too_close_to_tell": 4}}, "r²SCAN against r²SCAN+rVV10": {"on_each_member's_sign": {"agree": 6, "disagree": 0}, "on_each_pair's_order": {"agree": 12, "disagree": 0, "too_close_to_tell": 3}, "mean_difference": 0.0683, "mean_absolute_difference_as_percent_of_the_mean_size": 0.5, "mean_absolute_difference_in_changes_between_members_as_percent_of_their_mean_size": 2.1}, "PBEsol against r²SCAN+rVV10": {"on_each_member's_sign": {"agree": 6, "disagree": 0}, "on_each_pair's_order": {"agree": 12, "disagree": 0, "too_close_to_tell": 3}, "mean_difference": 0.725, "mean_absolute_difference_as_percent_of_the_mean_size": 5.7, "mean_absolute_difference_in_changes_between_members_as_percent_of_their_mean_size": 11.5}, "LDA against r²SCAN+rVV10": {"on_each_member's_sign": {"agree": 6, "disagree": 0}, "on_each_pair's_order": {"agree": 12, "disagree": 0, "too_close_to_tell": 3}, "mean_difference": 0.317, "mean_absolute_difference_as_percent_of_the_mean_size": 2.5, "mean_absolute_difference_in_changes_between_members_as_percent_of_their_mean_size": 3.4}, "HSE06 against r²SCAN+rVV10": {"on_each_member's_sign": {"agree": 6, "disagree": 0}, "on_each_pair's_order": {"agree": 11, "disagree": 0, "too_close_to_tell": 4}, "mean_difference": -0.413, "mean_absolute_difference_as_percent_of_the_mean_size": 3.3, "mean_absolute_difference_in_changes_between_members_as_percent_of_their_mean_size": 26.5}}}, {"quantity": "the wurtzite phase's e33, in C/m²", "methods_and_checks": ["DFT, for one domain at 0 K, from structures that the learned potential PET-MAD proposed. Each functional has its own relaxations. This quantity wasn't checked against measurements in GaN."], "members": [{"member": "n = 0 (Ga36Sc12N48)", "r²SCAN+rVV10": 1.52, "r²SCAN": 1.43, "PBEsol": 1.48, "LDA": 1.58, "HSE06": 1.45}, {"member": "n = 1 (Ga35Sc12InN48)", "r²SCAN+rVV10": 1.51, "r²SCAN": 1.42, "PBEsol": 1.47, "LDA": 1.57, "HSE06": 1.44}, {"member": "n = 2 (Ga34Sc12In2N48)", "r²SCAN+rVV10": 1.52, "r²SCAN": 1.43, "PBEsol": 1.48, "LDA": 1.58, "HSE06": 1.45}, {"member": "n = 4 (Ga32Sc12In4N48)", "r²SCAN+rVV10": 1.54, "r²SCAN": 1.44, "PBEsol": 1.48, "LDA": 1.58, "HSE06": 1.46}, {"member": "n = 6 (Ga30Sc12In6N48)", "r²SCAN+rVV10": 1.53, "r²SCAN": 1.44, "PBEsol": 1.47, "LDA": 1.57, "HSE06": 1.44}, {"member": "n = 8 (Ga28Sc12In8N48)", "r²SCAN+rVV10": 1.51, "r²SCAN": 1.41, "PBEsol": 1.44, "LDA": 1.54, "HSE06": 1.42}], "agreement": {"margin": 0.015, "all methods": {"on_each_member's_sign": {"agree": 6, "disagree": 0}, "on_each_pair's_order": {"agree": 2, "disagree": 0, "too_close_to_tell": 13}}, "r²SCAN against r²SCAN+rVV10": {"on_each_member's_sign": {"agree": 6, "disagree": 0}, "on_each_pair's_order": {"agree": 4, "disagree": 0, "too_close_to_tell": 11}, "mean_difference": -0.0933, "mean_absolute_difference_as_percent_of_the_mean_size": 6.1, "mean_absolute_difference_in_changes_between_members_as_percent_of_their_mean_size": null}, "PBEsol against r²SCAN+rVV10": {"on_each_member's_sign": {"agree": 6, "disagree": 0}, "on_each_pair's_order": {"agree": 2, "disagree": 0, "too_close_to_tell": 13}, "mean_difference": -0.0517, "mean_absolute_difference_as_percent_of_the_mean_size": 3.4, "mean_absolute_difference_in_changes_between_members_as_percent_of_their_mean_size": null}, "LDA against r²SCAN+rVV10": {"on_each_member's_sign": {"agree": 6, "disagree": 0}, "on_each_pair's_order": {"agree": 2, "disagree": 0, "too_close_to_tell": 13}, "mean_difference": 0.0483, "mean_absolute_difference_as_percent_of_the_mean_size": 3.2, "mean_absolute_difference_in_changes_between_members_as_percent_of_their_mean_size": null}, "HSE06 against r²SCAN+rVV10": {"on_each_member's_sign": {"agree": 6, "disagree": 0}, "on_each_pair's_order": {"agree": 3, "disagree": 0, "too_close_to_tell": 12}, "mean_difference": -0.0783, "mean_absolute_difference_as_percent_of_the_mean_size": 5.1, "mean_absolute_difference_in_changes_between_members_as_percent_of_their_mean_size": null}}}, {"quantity": "the wurtzite phase's d33 with its plane clamped, in pm/V", "methods_and_checks": ["DFT, for one domain at 0 K, from structures that the learned potential PET-MAD proposed. Each functional has its own relaxations. This quantity wasn't checked against measurements in GaN."], "members": [{"member": "n = 0 (Ga36Sc12N48)", "r²SCAN+rVV10": 5.64, "r²SCAN": 5.3, "PBEsol": 5.78, "LDA": 5.87, "HSE06": 5.33}, {"member": "n = 1 (Ga35Sc12InN48)", "r²SCAN+rVV10": 5.64, "r²SCAN": 5.31, "PBEsol": 5.77, "LDA": 5.85, "HSE06": 5.31}, {"member": "n = 2 (Ga34Sc12In2N48)", "r²SCAN+rVV10": 5.77, "r²SCAN": 5.43, "PBEsol": 5.89, "LDA": 5.98, "HSE06": 5.42}, {"member": "n = 4 (Ga32Sc12In4N48)", "r²SCAN+rVV10": 5.94, "r²SCAN": 5.59, "PBEsol": 6.04, "LDA": 6.12, "HSE06": 5.54}, {"member": "n = 6 (Ga30Sc12In6N48)", "r²SCAN+rVV10": 6.08, "r²SCAN": 5.7, "PBEsol": 6.11, "LDA": 6.19, "HSE06": 5.6}, {"member": "n = 8 (Ga28Sc12In8N48)", "r²SCAN+rVV10": 6.07, "r²SCAN": 5.69, "PBEsol": 6.08, "LDA": 6.16, "HSE06": 5.57}], "agreement": {"margin": 0.05, "all methods": {"on_each_member's_sign": {"agree": 6, "disagree": 0}, "on_each_pair's_order": {"agree": 12, "disagree": 0, "too_close_to_tell": 3}}, "r²SCAN against r²SCAN+rVV10": {"on_each_member's_sign": {"agree": 6, "disagree": 0}, "on_each_pair's_order": {"agree": 13, "disagree": 0, "too_close_to_tell": 2}, "mean_difference": -0.353, "mean_absolute_difference_as_percent_of_the_mean_size": 6.0, "mean_absolute_difference_in_changes_between_members_as_percent_of_their_mean_size": 10.4}, "PBEsol against r²SCAN+rVV10": {"on_each_member's_sign": {"agree": 6, "disagree": 0}, "on_each_pair's_order": {"agree": 12, "disagree": 0, "too_close_to_tell": 3}, "mean_difference": 0.0883, "mean_absolute_difference_as_percent_of_the_mean_size": 1.5, "mean_absolute_difference_in_changes_between_members_as_percent_of_their_mean_size": 26.5}, "LDA against r²SCAN+rVV10": {"on_each_member's_sign": {"agree": 6, "disagree": 0}, "on_each_pair's_order": {"agree": 12, "disagree": 0, "too_close_to_tell": 3}, "mean_difference": 0.172, "mean_absolute_difference_as_percent_of_the_mean_size": 2.9, "mean_absolute_difference_in_changes_between_members_as_percent_of_their_mean_size": 28.1}, "HSE06 against r²SCAN+rVV10": {"on_each_member's_sign": {"agree": 6, "disagree": 0}, "on_each_pair's_order": {"agree": 12, "disagree": 0, "too_close_to_tell": 3}, "mean_difference": -0.395, "mean_absolute_difference_as_percent_of_the_mean_size": 6.7, "mean_absolute_difference_in_changes_between_members_as_percent_of_their_mean_size": 39.6}}}, {"quantity": "the wurtzite phase's thickness coupling kt², in %", "methods_and_checks": ["DFT, for one domain at 0 K, from structures that the learned potential PET-MAD proposed. Each functional has its own relaxations. This quantity wasn't checked against measurements in GaN."], "members": [{"member": "n = 0 (Ga36Sc12N48)", "r²SCAN+rVV10": 7.2, "r²SCAN": 6.4, "PBEsol": 6.8, "LDA": 7.5, "HSE06": 6.7}, {"member": "n = 1 (Ga35Sc12InN48)", "r²SCAN+rVV10": 7.1, "r²SCAN": 6.3, "PBEsol": 6.7, "LDA": 7.4, "HSE06": 6.7}, {"member": "n = 2 (Ga34Sc12In2N48)", "r²SCAN+rVV10": 7.3, "r²SCAN": 6.5, "PBEsol": 6.9, "LDA": 7.6, "HSE06": 6.8}, {"member": "n = 4 (Ga32Sc12In4N48)", "r²SCAN+rVV10": 7.5, "r²SCAN": 6.7, "PBEsol": 7.0, "LDA": 7.7, "HSE06": 6.9}, {"member": "n = 6 (Ga30Sc12In6N48)", "r²SCAN+rVV10": 7.6, "r²SCAN": 6.7, "PBEsol": 7.0, "LDA": 7.7, "HSE06": 6.9}, {"member": "n = 8 (Ga28Sc12In8N48)", "r²SCAN+rVV10": 7.5, "r²SCAN": 6.6, "PBEsol": 6.8, "LDA": 7.6, "HSE06": 6.7}], "agreement": {"margin": 0.15, "all methods": {"on_each_member's_sign": {"agree": 6, "disagree": 0}, "on_each_pair's_order": {"agree": 4, "disagree": 0, "too_close_to_tell": 11}}, "r²SCAN against r²SCAN+rVV10": {"on_each_member's_sign": {"agree": 6, "disagree": 0}, "on_each_pair's_order": {"agree": 9, "disagree": 0, "too_close_to_tell": 6}, "mean_difference": -0.833, "mean_absolute_difference_as_percent_of_the_mean_size": 11.3, "mean_absolute_difference_in_changes_between_members_as_percent_of_their_mean_size": 22.2}, "PBEsol against r²SCAN+rVV10": {"on_each_member's_sign": {"agree": 6, "disagree": 0}, "on_each_pair's_order": {"agree": 5, "disagree": 0, "too_close_to_tell": 10}, "mean_difference": -0.5, "mean_absolute_difference_as_percent_of_the_mean_size": 6.8, "mean_absolute_difference_in_changes_between_members_as_percent_of_their_mean_size": 61.1}, "LDA against r²SCAN+rVV10": {"on_each_member's_sign": {"agree": 6, "disagree": 0}, "on_each_pair's_order": {"agree": 6, "disagree": 0, "too_close_to_tell": 9}, "mean_difference": 0.217, "mean_absolute_difference_as_percent_of_the_mean_size": 2.9, "mean_absolute_difference_in_changes_between_members_as_percent_of_their_mean_size": 47.2}, "HSE06 against r²SCAN+rVV10": {"on_each_member's_sign": {"agree": 6, "disagree": 0}, "on_each_pair's_order": {"agree": 4, "disagree": 0, "too_close_to_tell": 11}, "mean_difference": -0.583, "mean_absolute_difference_as_percent_of_the_mean_size": 7.9, "mean_absolute_difference_in_changes_between_members_as_percent_of_their_mean_size": 75.0}}}, {"quantity": "the wurtzite phase's C33, in GPa", "methods_and_checks": ["DFT, for one domain at 0 K, from structures that the learned potential PET-MAD proposed. Each functional has its own relaxations. Against measurements, the stiffness of stress-free cells in r²SCAN+rVV10 had errors of −2 to +5% (5 values) in GaN."], "members": [{"member": "n = 0 (Ga36Sc12N48)", "r²SCAN+rVV10": 269.0, "r²SCAN": 270.0, "PBEsol": 256.0, "LDA": 269.0, "HSE06": 273.0}, {"member": "n = 1 (Ga35Sc12InN48)", "r²SCAN+rVV10": 268.0, "r²SCAN": 268.0, "PBEsol": 254.0, "LDA": 268.0, "HSE06": 272.0}, {"member": "n = 2 (Ga34Sc12In2N48)", "r²SCAN+rVV10": 264.0, "r²SCAN": 264.0, "PBEsol": 251.0, "LDA": 264.0, "HSE06": 268.0}, {"member": "n = 4 (Ga32Sc12In4N48)", "r²SCAN+rVV10": 258.0, "r²SCAN": 259.0, "PBEsol": 246.0, "LDA": 259.0, "HSE06": 263.0}, {"member": "n = 6 (Ga30Sc12In6N48)", "r²SCAN+rVV10": 252.0, "r²SCAN": 253.0, "PBEsol": 241.0, "LDA": 253.0, "HSE06": 258.0}, {"member": "n = 8 (Ga28Sc12In8N48)", "r²SCAN+rVV10": 248.0, "r²SCAN": 249.0, "PBEsol": 237.0, "LDA": 250.0, "HSE06": 254.0}], "agreement": {"margin": 1.5, "all methods": {"on_each_member's_sign": {"agree": 6, "disagree": 0}, "on_each_pair's_order": {"agree": 14, "disagree": 0, "too_close_to_tell": 1}}, "r²SCAN against r²SCAN+rVV10": {"on_each_member's_sign": {"agree": 6, "disagree": 0}, "on_each_pair's_order": {"agree": 14, "disagree": 0, "too_close_to_tell": 1}, "mean_difference": 0.667, "mean_absolute_difference_as_percent_of_the_mean_size": 0.3, "mean_absolute_difference_in_changes_between_members_as_percent_of_their_mean_size": 5.0}, "PBEsol against r²SCAN+rVV10": {"on_each_member's_sign": {"agree": 6, "disagree": 0}, "on_each_pair's_order": {"agree": 14, "disagree": 0, "too_close_to_tell": 1}, "mean_difference": -12.3, "mean_absolute_difference_as_percent_of_the_mean_size": 4.7, "mean_absolute_difference_in_changes_between_members_as_percent_of_their_mean_size": 13.8}, "LDA against r²SCAN+rVV10": {"on_each_member's_sign": {"agree": 6, "disagree": 0}, "on_each_pair's_order": {"agree": 14, "disagree": 0, "too_close_to_tell": 1}, "mean_difference": 0.667, "mean_absolute_difference_as_percent_of_the_mean_size": 0.3, "mean_absolute_difference_in_changes_between_members_as_percent_of_their_mean_size": 8.8}, "HSE06 against r²SCAN+rVV10": {"on_each_member's_sign": {"agree": 6, "disagree": 0}, "on_each_pair's_order": {"agree": 14, "disagree": 0, "too_close_to_tell": 1}, "mean_difference": 4.83, "mean_absolute_difference_as_percent_of_the_mean_size": 1.9, "mean_absolute_difference_in_changes_between_members_as_percent_of_their_mean_size": 10.7}}}]}